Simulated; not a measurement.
{"formula": "LaMgSi", "space_group": "P4/nmm", "property": "electric field gradients and quadrupole couplings", "method": {"name": "r²SCAN", "program": "dft", "known_error": "In our tests on 74 crystals, none a known magnet or with a U, 83 quadrupole couplings lay typically 10% from the measured ones, but small ones can be far off, and in four salts with nearly degenerate d orbitals Fe's Mössbauer splittings were mostly 1.6 to 3 times too large."}, "notes": ["The gradients are for atoms at rest. Vzz is the tensor's principal value of largest size. A coupling is the size of eQVzz/h, for the isotope's tabulated quadrupole moment Q (Stone, IAEA, INDC(NDS)-0833, 2021).", "The gradients are those of the magnetic state, whose order, uneven filling of the orbitals or slight distortion can give a site a gradient or an asymmetry that the structure's symmetry forbids. Where it makes a site's atoms differ, the largest is given. An NQR line leaves out the hyperfine field of that order, which would split it.", "The remaining notes are on the crystal's structure and ground state.", "r²SCAN can give a metal moments that are too large, or that the real one lacks, and can choose the wrong order."], "caution": "Some of these results are doubtful; see the notes after them.", "values": {"sites": {"La": {"Vzz_1e21_V_per_m2": 6.67, "asymmetry": 0.0, "Vzz_axis": "along c (towards a neighbouring Si)", "isotope": "139La", "quadrupole_coupling_size_MHz": 33.2, "highest_NQR_line_MHz": 7.12}, "Mg": {"Vzz_1e21_V_per_m2": -0.5, "asymmetry": 0.0, "isotope": "25Mg", "quadrupole_coupling_size_MHz": 2.42, "highest_NQR_line_MHz": 0.725}, "Si": {"Vzz_1e21_V_per_m2": 1.84, "asymmetry": 0.0}}}, "structure": {"origin_choice": 2, "cell": {"a": 4.348, "c": 7.738}, "sites": [["La", "2c", 0.25, 0.25, 0.3524], ["Mg", "2a", 0.75, 0.25, 0], ["Si", "2c", 0.25, 0.25, 0.7759]], "relaxed_in": "r²SCAN", "starting_structure": "a calculated one from the Alexandria database"}, "ground_state": {"method": "r²SCAN", "program": "dft", "energy_above_hull_meV_per_atom": 26, "magnetic_order": "ferromagnetic"}, "notes_on_the_results": {"notes": ["At Mg and Si, a coarser mesh of k-points may change the gradient by up to a quarter, or by 0.04 × 10²¹ V/m² where it is small."]}, "run_times": {"this_property": ["r²SCAN single point with electric field gradients, 2 runs (6 atoms, spin-polarised): 16 s (1,280 k-points) and 32 s (2,700 k-points) on 16 vCPUs."]}}